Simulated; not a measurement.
{"formula": "Sr2ZnSbN", "space_group": "P2_1/m", "property": "Seebeck coefficient against doping and temperature", "of": {"carriers": "electrons"}, "method": {"name": "Boltzmann equation at a constant relaxation time, on HSE06's bands with spin–orbit coupling, as our own script fitted them to its levels and r²SCAN's", "program": "The DFT code and BoltzTraP2 26.3.1", "known_error": "In our tests on 16 doped crystals with gaps under 1 eV in r²SCAN, it missed 66 measured coefficients by 20 μV/K in the median, and nine in ten by under 70."}, "notes": ["BoltzTraP2 interpolated the bands from 608 k-points that symmetry leaves distinct, and misses further points near the edges by about 1 meV.", "Each mass is that of one parabolic band with as many electrons and the same conductivity or Seebeck coefficient. Those are of the electrons alone, and count the undoped crystal's own among them.", "The values without an axis are for grains of all orientations side by side. In so low a symmetry the axes are the conductivity's principal ones, which are found anew at each doping and temperature.", "While one sign of carrier conducts, the coefficient depends on how the relaxation time changes with energy, and not on its length. The second set of values has scattering in proportion to the density of states, which in doped crystals missed measurements by more, nearly always falling short, and sometimes had the wrong sign.", "The highest power factor is sought among the dopings of 10¹⁷ to 10²¹ per cm³ that give the coefficient the carriers' own sign, and leave the Fermi level within 0.5 eV of the gap.", "Doping only moves the Fermi level in the static crystal's bands, which is crude at 10²¹ per cm³. Phonon drag and polarons are left out, and whether the crystal can be so doped or so heated isn't calculated.", "The remaining notes are on the crystal's structure and ground state.", "Without spin–orbit coupling, a narrow gap in r²SCAN+rVV10 of a compound of Sb, Te, Hg or Tl can be too wide as well as too narrow."], "caution": "Some of these results are doubtful; see the notes after them.", "values": {"net_doping_per_cm3": [1e+18, 1e+19, 1e+20, 1e+21], "seebeck_coefficient_microvolt_per_K": {"300 K": [-579, -382, -193, -54], "600 K": [-665, -467, -272, -97], "900 K": [-500, -510, -315, -129]}, "seebeck_coefficient_with_scattering_by_density_of_states_microvolt_per_K": {"300 K": [-520, -324, -145, -24], "600 K": [-612, -415, -222, -61], "900 K": [106, -448, -270, -96]}, "seebeck_coefficient_by_axis_microvolt_per_K": {"best conducting": {"300 K": [-586, -388, -200, -63], "600 K": [-678, -480, -285, -114], "900 K": [-385, -525, -333, -148]}, "second": {"300 K": [-580, -382, -194, -46], "600 K": [-659, -460, -264, -81], "900 K": [-659, -497, -300, -107]}, "third": {"300 K": [-562, -364, -176, -38], "600 K": [-642, -444, -249, -77], "900 K": [-568, -488, -292, -108]}}, "conductivity_over_relaxation_time_1e18_per_ohm_m_s": {"300 K": [0.037, 0.37, 3.6, 29], "600 K": [0.033, 0.33, 3.2, 27], "900 K": [0.034, 0.28, 2.8, 24]}, "conductivity_over_relaxation_time_by_axis_1e18_per_ohm_m_s": {"best conducting": {"300 K": [0.047, 0.47, 4.7, 42], "600 K": [0.044, 0.44, 4.4, 40], "900 K": [0.056, 0.42, 4.1, 38]}, "second": {"300 K": [0.045, 0.45, 4.4, 34], "600 K": [0.039, 0.38, 3.8, 29], "900 K": [0.034, 0.32, 3.1, 25]}, "third": {"300 K": [0.02, 0.2, 1.9, 11], "600 K": [0.015, 0.15, 1.4, 9.7], "900 K": [0.013, 0.12, 1.1, 8.4]}}, "undoped_seebeck_coefficient_microvolt_per_K": {"600 K": 472, "900 K": 346}, "undoped_seebeck_coefficient_with_scattering_by_density_of_states_microvolt_per_K": {"600 K": 824, "900 K": 562}, "undoped_seebeck_coefficient_by_axis_microvolt_per_K": {"best conducting": {"600 K": 672, "900 K": 477}, "second": {"600 K": -310, "900 K": -205}, "third": {"600 K": 46, "900 K": -14}}, "undoped_conductivity_over_relaxation_time_1e18_per_ohm_m_s": {"600 K": 0.00061, "900 K": 0.028}, "undoped_conductivity_over_relaxation_time_by_axis_1e18_per_ohm_m_s": {"best conducting": {"600 K": 0.0014, "900 K": 0.066}, "second": {"600 K": 0.00026, "900 K": 0.011}, "third": {"600 K": 0.00017, "900 K": 0.007}}, "undoped_carriers_of_each_sign_per_cm3": {"600 K": 4400000000000000.0, "900 K": 2.2e+17}, "fermi_level_above_the_conduction_band_bottom_eV": {"300 K": [-0.11, -0.05, 0.02, 0.17], "600 K": [-0.28, -0.16, -0.03, 0.15], "900 K": [-0.46, -0.29, -0.1, 0.13]}, "conductivity_mass_in_electron_masses": {"300 K": [0.75, 0.75, 0.77, 0.97], "600 K": [0.86, 0.86, 0.88, 1.1], "900 K": [0.99, 0.99, 1.0, 1.2]}, "seebeck_mass_in_electron_masses": {"300 K": [1.9, 1.9, 2.0, 1.8], "600 K": [1.9, 1.9, 1.9, 1.7], "900 K": [1.8, 1.8, 1.8, 1.7]}, "highest_power_factor_over_relaxation_time_1e10_W_per_m_K2_s": {"300 K": 15, "600 K": 31, "900 K": 43}, "doping_at_that_power_factor_per_cm3": {"300 K": 2e+20, "600 K": 4e+20, "900 K": 6e+20}, "seebeck_coefficient_at_that_power_factor_microvolt_per_K": {"300 K": -143, "600 K": -164, "900 K": -173}, "gap_of_these_bands_eV": 1.0}, "structure": {"cell": {"a": 7.069, "b": 4.184, "c": 8.776, "beta": 108.42}, "sites": [["Sr", "2e", 0.1888, 0.25, 0.3687], ["Sr", "2e", 0.1959, 0.25, 0.9686], ["Zn", "2e", 0.5506, 0.25, 0.7585], ["Sb", "2e", 0.68, 0.25, 0.3011], ["N", "2e", 0.8327, 0.25, 0.8316]], "relaxed_in": "r²SCAN+rVV10", "starting_structure": "a calculated one from the Alexandria database"}, "ground_state": {"method": "r²SCAN+rVV10", "program": "dft", "energy_above_hull_meV_per_atom": 0, "magnetic_order": "none"}, "notes_on_the_results": {"notes": ["The bands are r²SCAN's, corrected by a fit to HSE06's own levels at 39 k-points. Near the edges the fit misses a point that is left out of it by about 3 meV, on average.", "The bands have a gap of 1.00 eV, against a gap of 0.67 eV in r²SCAN with spin–orbit coupling.", "Within 0.3 eV of their bottom, the conduction bands have minima at a point near k = (0.32, 0.5, −0.25) (2 valleys, shared by 2 bands). Here k is in the reciprocal axes of the conventional cell. Valleys with a barrier of under 15 meV between them count as one.", "The undoped crystal's own electrons and holes change the coefficient by 10 μV/K or more up to 10¹⁸ per cm³ at 900 K, and the second set's often at heavier doping and lower temperature too. Those values hang on the gap, and on giving electrons and holes the same relaxation time.", "The undoped values hang on the gap, and the coefficient above all on the assumption that electrons and holes have the same relaxation time. At 600 K they hold only for a perfect crystal, since a real one's defects can outnumber so few carriers. At 600 K the coefficient can be tens of μV/K off, since the sums count no state over 18 kT from the Fermi level. At 300 K the gap is too wide for the sums to give them."]}, "run_times": {"this_property": ["r²SCAN single point, 2 runs (10 atoms): 8 s (36 k-points) and 17 s (144 k-points) on 4 vCPUs (AMD EPYC).", "r²SCAN single point with band energies (10 atoms, 96 k-points, bands at 155 k-points): 12 s on 16 vCPUs (AMD EPYC).", "r²SCAN single point with band energies, 2 runs (10 atoms, 96 k-points): 9 s (bands at 15 k-points) and 9 s (bands at 10 k-points) on 4 vCPUs (AMD EPYC).", "r²SCAN+SOC single point with band energies, 9 runs (10 atoms, 72 k-points): from 13 s (bands at 8 k-points) to 43 s (bands at 127 k-points) on 16 vCPUs (AMD EPYC), summing to 4.0 min.", "Gaussian-process model of a hybrid's correction to the bands, 3 runs: 1 to 2 s each on 4 vCPUs (AMD EPYC), summing to 5 s.", "HSE06+SOC single point with band energies, 2 runs (10 atoms, 18 k-points, light settings): 72 s (bands at 13 k-points) and 94 s (bands at 18 k-points) on 16 vCPUs (AMD EPYC).", "BoltzTraP2, band interpolation and Boltzmann transport (10 atoms, 7 bands, 608 irreducible k-points): 21 s on 4 vCPUs (AMD EPYC).", "BoltzTraP2, band interpolation and search for valleys (10 atoms, 7 bands, 608 irreducible k-points): 16 s on 4 vCPUs (AMD EPYC).", "Together these used 1.9 vCPU-hours."]}}